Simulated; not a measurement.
{"material": "amorphous Zr₀.₈Zn₀.₂O₁.₈ on GaN", "family": "amorphous insulators on GaN and silicon carbide", "design": {"channel": "GaN", "host": "Zr", "guest": "Zn", "share": 0.2, "nitrogen": 0}, "what": "one cell of amorphous Zr₀.₈Zn₀.₂O₁.₈", "formula": "Zn7Zr28O63", "method": "Quenched from the melt with the learned potential PET-MAD, which also gave the vibrations, and relaxed with its cell in r²SCAN (our DFT code). The gap with vibrations is from one snapshot, so its difference from the gap at rest is noisy. A gap is at Γ. It passes over one filled level for every 20 anions, and up to as many empty ones that are spread over fewer than ten atoms. The optical permittivity is from r²SCAN in VASP.", "check_against_measurements": {"summary": "Barriers for holes were compared with 18 photoemission values from three groups, mostly of simple oxides on GaN. A change of insulator within one group's values was 0.63 eV off, against 1.03 eV for predicting no change, but among the metal oxides alone it was hardly better than predicting no change. Barriers for electrons failed the same check (1.6 eV off, no better than no change), and oxynitrides, the interface's own dipole and the other properties are unchecked.", "properties": {"barrier for holes": {"bar": "missed, with an error in a change of 0.63 eV, where 0.5 was allowed and predicting no change gives 1.03", "least_change_taken_as_resolved": "0.65 eV"}}, "failed": {"barrier for electrons": "an error in a change of 1.63 eV, against a bar of 0.50 and 1.60 for predicting no change"}}, "known_limit": "Against 12 measured cases on GaN and SiC, ten of this method's conduction edges were within about 0.8 eV, as often high as low. MgO's was about 3 eV too low, and that of an oxide of Al and Ti 1.5 eV too high. So a change in the barrier for electrons between insulators was no better than predicting none.", "caveats": ["By our own rule, a cell is partly crystallised if its cations' strongest Bragg peak is over half a perfect crystal's. Glassy ones have 0.15 to 0.4 of it, and some lie between.", "The hybrid's gaps of these glasses can miss those of real films by about 2 eV either way. Silica's is 9.9 eV against a measured 8.9 (Afanas'ev and Stesmans, 2000), and MgO's barriers on GaN are 2.3 eV for holes and 0.1 for electrons, against a measured 1.2 and 2.8 (Supardan and colleagues, 2019)."], "quench_ps": 14.7, "partly_crystallised": false, "density_g_cm3": 5.541, "optical_permittivity_zz": 4.646, "gap_ev": {"r2scan": 4.019, "hse06": 5.147, "dielectric_dependent_pbe0": 5.574, "dielectric_dependent_pbe0_with_vibrations": 5.175}, "cations": {"Zn": {"anions_around": 4.0, "median_bond_angstrom": 1.999}, "Zr": {"anions_around": 6.607, "median_bond_angstrom": 2.13}}, "largest_force_left_ev_angstrom": 0.037, "structure_from_learned_potential": {"lattice_angstrom": [[10.657, 0.0, 0.0], [0.0, 10.657, 0.0], [0.0, 0.0, 10.657]], "sites_fractional": [["O", 0.5051, 0.0909, 0.3619], ["Zr", 0.2524, 0.0051, 0.137], ["Zn", 0.2474, 0.6904, 0.3273], ["O", 0.7243, 0.9803, 0.5019], ["Zr", 0.5558, 0.6701, 0.3992], ["Zr", 0.7835, 0.307, 0.9631], ["O", 0.2265, 0.8129, 0.7492], ["O", 0.0812, 0.1018, 0.1002], ["Zr", 0.6325, 0.8687, 0.644], ["O", 0.1552, 0.0842, 0.8191], ["O", 0.4515, 0.0523, 0.5876], ["O", 0.4867, 0.2869, 0.1923], ["O", 0.6732, 0.928, 0.0063], ["O", 0.649, 0.4372, 0.0273], ["Zr", 0.7513, 0.5463, 0.1639], ["Zr", 0.546, 0.5695, 0.92], ["O", 0.4261, 0.9483, 0.0594], ["O", 0.2974, 0.181, 0.052], ["O", 0.9218, 0.6688, 0.1001], ["Zn", 0.0348, 0.7702, 0.1994], ["O", 0.4905, 0.8773, 0.8047], ["Zr", 0.6294, 0.4392, 0.6522], ["O", 0.7586, 0.8093, 0.7693], ["O", 0.9974, 0.6942, 0.5915], ["O", 0.7916, 0.2451, 0.5614], ["O", 0.9649, 0.504, 0.8016], ["O", 0.1884, 0.9016, 0.9806], ["O", 0.1081, 0.5689, 0.3026], ["O", 0.2595, 0.3074, 0.8376], ["Zr", 0.8604, 0.651, 0.7197], ["O", 0.4748, 0.8065, 0.5435], ["Zr", 0.9384, 0.0936, 0.2135], ["O", 0.4034, 0.6452, 0.8085], ["Zr", 0.2968, 0.1284, 0.7011], ["O", 0.4489, 0.7015, 0.0444], ["O", 0.9697, 0.7336, 0.871], ["O", 0.4973, 0.4046, 0.7886], ["Zr", 0.15, 0.2158, 0.4583], ["Zn", 0.8498, 0.3219, 0.3938], ["O", 0.9527, 0.0043, 0.3984], ["O", 0.1209, 0.3988, 0.0563], ["Zr", 0.0295, 0.558, 0.9778], ["Zr", 0.9822, 0.5621, 0.4449], ["O", 0.7444, 0.3344, 0.7791], ["Zr", 0.4314, 0.2877, 0.9735], ["Zr", 0.0654, 0.9161, 0.8251], ["O", 0.1968, 0.647, 0.9985], ["Zr", 0.3733, 0.9633, 0.4345], ["O", 0.8787, 0.4427, 0.0547], ["O", 0.8209, 0.4997, 0.594], ["Zr", 0.9257, 0.3387, 0.6828], ["Zr", 0.6201, 0.1454, 0.2001], ["O", 0.2479, 0.5426, 0.6046], ["O", 0.5077, 0.5635, 0.5491], ["O", 0.5399, 0.3233, 0.5075], ["O", 0.0107, 0.2474, 0.3142], ["Zr", 0.5675, 0.8265, 0.1345], ["Zr", 0.6147, 0.1474, 0.5131], ["O", 0.9567, 0.2637, 0.8721], ["Zr", 0.1293, 0.2338, 0.9532], ["O", 0.7114, 0.7453, 0.5018], ["O", 0.6713, 0.9657, 0.2419], ["Zr", 0.3365, 0.6922, 0.6361], ["O", 0.0348, 0.3977, 0.5176], ["Zn", 0.8864, 0.0765, 0.5749], ["O", 0.9213, 0.9747, 0.923], ["Zr", 0.8375, 0.8259, 0.9911], ["Zn", 0.1236, 0.3949, 0.2378], ["O", 0.3788, 0.5715, 0.2948], ["Zn", 0.321, 0.4181, 0.7053], ["Zr", 0.3327, 0.7964, 0.9178], ["Zr", 0.4447, 0.3895, 0.3431], ["O", 0.9588, 0.7622, 0.3743], ["O", 0.7191, 0.2056, 0.3416], ["O", 0.4031, 0.4646, 0.0099], ["O", 0.6956, 0.7242, 0.2587], ["Zr", 0.7919, 0.8658, 0.3573], ["O", 0.6839, 0.6835, 0.0254], ["O", 0.4635, 0.8219, 0.3049], ["Zr", 0.0661, 0.8688, 0.504], ["O", 0.896, 0.9047, 0.1716], ["O", 0.6058, 0.5047, 0.2979], ["O", 0.6637, 0.0543, 0.7136], ["O", 0.2827, 0.2708, 0.5863], ["Zn", 0.3166, 0.5768, 0.1168], ["O", 0.2077, 0.028, 0.5453], ["O", 0.6725, 0.5845, 0.7712], ["O", 0.2411, 0.7917, 0.4802], ["O", 0.2603, 0.3368, 0.3451], ["O", 0.2517, 0.0684, 0.3192], ["O", 0.856, 0.4899, 0.3215], ["O", 0.1966, 0.8368, 0.2255], ["Zr", 0.5767, 0.0302, 0.8755], ["O", 0.028, 0.19, 0.6119], ["O", 0.6058, 0.1895, 0.9953], ["O", 0.9776, 0.9341, 0.6531], ["O", 0.4322, 0.1419, 0.8328], ["O", 0.8074, 0.182, 0.1161]]}, "structure_after_r2scan": {"lattice_angstrom": [[10.494, -0.372, 0.013], [-0.372, 10.996, -0.01], [0.013, -0.01, 10.453]], "sites_fractional": [["O", 0.5173, 0.0806, 0.3656], ["Zr", 0.2512, 0.0337, 0.1339], ["Zn", 0.2543, 0.7095, 0.3201], ["O", 0.7113, 0.9594, 0.5043], ["Zr", 0.5462, 0.6648, 0.4026], ["Zr", 0.7775, 0.3077, 0.9576], ["O", 0.2075, 0.7986, 0.7583], ["O", 0.075, 0.1055, 0.0977], ["Zr", 0.6342, 0.851, 0.6539], ["O", 0.1558, 0.0843, 0.8222], ["O", 0.4409, 0.0442, 0.5884], ["O", 0.5069, 0.286, 0.2198], ["O", 0.6656, 0.9174, 1.0], ["O", 0.634, 0.4285, 0.0082], ["Zr", 0.7404, 0.5466, 0.1601], ["Zr", 0.5407, 0.5736, 0.9128], ["O", 0.4525, 0.9999, 0.1102], ["O", 0.2994, 0.1994, 0.0451], ["O", 0.9181, 0.6691, 0.1092], ["Zn", 0.0395, 0.7833, 0.1981], ["O", 0.4738, 0.8721, 0.8197], ["Zr", 0.6306, 0.4343, 0.6453], ["O", 0.7641, 0.8019, 0.7763], ["O", 0.0015, 0.6936, 0.5923], ["O", 0.8162, 0.2116, 0.5769], ["O", 0.9563, 0.5065, 0.8058], ["O", 0.2078, 0.9084, 0.9867], ["O", 0.1104, 0.5776, 0.2984], ["O", 0.2566, 0.3042, 0.8199], ["Zr", 0.8602, 0.6492, 0.7208], ["O", 0.4786, 0.7587, 0.5697], ["Zr", 0.916, 0.0884, 0.2133], ["O", 0.3866, 0.6372, 0.8089], ["Zr", 0.2896, 0.1414, 0.6901], ["O", 0.4531, 0.7182, 0.0496], ["O", 0.9684, 0.7308, 0.8779], ["O", 0.4894, 0.4071, 0.7843], ["Zr", 0.16, 0.2234, 0.4377], ["Zn", 0.8619, 0.3225, 0.3794], ["O", 0.9512, 0.0002, 0.4023], ["O", 0.1121, 0.4019, 0.046], ["Zr", 0.0187, 0.5607, 0.9853], ["Zr", 0.9804, 0.5651, 0.44], ["O", 0.7378, 0.3325, 0.7689], ["Zr", 0.443, 0.3002, 0.9567], ["Zr", 0.0686, 0.9173, 0.834], ["O", 0.1944, 0.6496, 0.0217], ["Zr", 0.3626, 0.9745, 0.4261], ["O", 0.8683, 0.444, 0.0588], ["O", 0.8224, 0.4941, 0.5927], ["Zr", 0.9287, 0.3404, 0.677], ["Zr", 0.6131, 0.1456, 0.2005], ["O", 0.225, 0.5347, 0.6028], ["O", 0.5004, 0.5186, 0.5237], ["O", 0.5771, 0.3033, 0.5055], ["O", 0.0161, 0.242, 0.3004], ["Zr", 0.5571, 0.8514, 0.1547], ["Zr", 0.6321, 0.1284, 0.5224], ["O", 0.9521, 0.2655, 0.8633], ["Zr", 0.1243, 0.2383, 0.9499], ["O", 0.7154, 0.7329, 0.5071], ["O", 0.6969, 0.9735, 0.2424], ["Zr", 0.3053, 0.6903, 0.64], ["O", 0.0161, 0.3946, 0.4952], ["Zn", 0.927, 0.0807, 0.5845], ["O", 0.922, 0.9661, 0.9252], ["Zr", 0.8282, 0.8182, 0.992], ["Zn", 0.1225, 0.4068, 0.2297], ["O", 0.3795, 0.589, 0.3035], ["Zn", 0.3189, 0.4188, 0.6861], ["Zr", 0.319, 0.7773, 0.9227], ["Zr", 0.4519, 0.3876, 0.3693], ["O", 0.9576, 0.7614, 0.3737], ["O", 0.7458, 0.1857, 0.3425], ["O", 0.3979, 0.4665, 0.0125], ["O", 0.6793, 0.7304, 0.2533], ["Zr", 0.7922, 0.8585, 0.3624], ["O", 0.6905, 0.664, 0.0101], ["O", 0.4614, 0.829, 0.3289], ["Zr", 0.0665, 0.8698, 0.5028], ["O", 0.9028, 0.8999, 0.1696], ["O", 0.5969, 0.5084, 0.2913], ["O", 0.6587, 0.0373, 0.7198], ["O", 0.3177, 0.277, 0.5551], ["Zn", 0.3249, 0.5729, 0.1271], ["O", 0.1995, 0.0301, 0.536], ["O", 0.6618, 0.589, 0.7544], ["O", 0.2419, 0.7986, 0.4865], ["O", 0.2617, 0.3544, 0.3305], ["O", 0.2632, 0.0986, 0.317], ["O", 0.8484, 0.4923, 0.3174], ["O", 0.2003, 0.8678, 0.2481], ["Zr", 0.5623, 0.0284, 0.8796], ["O", 0.0697, 0.2096, 0.617], ["O", 0.6011, 0.1911, 0.9915], ["O", 0.9812, 0.9316, 0.657], ["O", 0.4293, 0.1445, 0.8239], ["O", 0.8057, 0.1836, 0.1036]]}, "run_times": ["r²SCAN and HSE06 on the channel's crystal in our DFT code (4 atoms): 11 s on 16 vCPUs (Intel Xeon).", "melt, quench and vibrations of the glass with PET-MAD, 6 runs (98 atoms): 1,277 to 1,939 s each on 4 vCPUs (AMD EPYC).", "r²SCAN relaxation of the glass in our DFT code, 6 runs (98 atoms): 162 to 649 s each on 16 vCPUs (Intel Xeon).", "levels of the glass in our DFT code, once with HSE06 and twice with dielectric-dependent PBE0, 6 runs (98 atoms): 333 to 477 s each on 16 vCPUs (Intel Xeon).", "melt and quench of the insulator on the channel with PET-MAD, 10 runs (289 atoms): 684 to 1,888 s each on 16 vCPUs (AMD EPYC, Intel Xeon).", "r²SCAN relaxation of the stack in our DFT code, 10 runs (379 atoms): 549 to 1,108 s each on 16 vCPUs (Intel Xeon)."]}